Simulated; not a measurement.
{"formula": "TiS2", "space_group": "P-3m1", "property": "one free layer's structure and bands, and the energy to peel it off the crystal", "method": {"name": "r²SCAN+rVV10, with HSE06 for the gap that is marked so", "program": "dft", "known_error": "In our tests its exfoliation energies lay within the wide scatter of measurements for three crystals and 35% under the one measurement for a fourth, the gaps of 11 monolayers were on average a fifth narrower than tunnelling spectra give on a substrate (which itself narrows them), and the ionisation energies of three dichalcogenides were within 0.15 eV of the usual values on a substrate, so that with the narrow gaps their affinities came out 0.4 to 0.6 eV too large, while wide-gap BN's ionisation energy was 1.5 eV too small. Those tests were all without HSE06."}, "notes": ["The layer's values leave out spin–orbit coupling.", "The shortest contact between the crystal's layers is S–S.", "The layer was relaxed with about 14 Å of vacuum between its images, keeping its symmetry, and wasn't tested for distortions or unstable vibrations. Its cell is converged to about 0.3% by its stress, with any steps made between relaxations in fixed cells.", "The space group and the ground state are the bulk crystal's, as are the sizes of the errors in the later notes, though their warnings about the method hold for the layer too."], "caution": "Some of these results are doubtful; see the notes after them.", "values": {"exfoliation_energy_meV_per_Å2": 21.3, "exfoliation_energy_meV_per_atom": 72, "layer_band_gap_eV": 0.29, "layer_gap_is_direct": false, "layer_least_direct_gap_eV": 0.62, "layer_valence_top_at": "Γ", "layer_conduction_bottom_at": "M", "layer_band_gap_hse06_eV": 0.79, "layer_ionisation_energy_eV": 6.08, "layer_electron_affinity_eV": 5.79, "layer_magnetic_order": "none", "layer_thickness_between_outermost_nuclei_Å": 2.81, "layer_strain_when_freed_percent": 0.0, "layer_spacing_in_the_crystal_Å": 5.74, "shortest_contact_between_layers_Å": 3.53}, "structure": {"free_layer": {"layer_group_in_its_standard_setting": "p-3m1", "cell": {"a": 3.411, "b": 3.411, "gamma": 120.0}, "columns": ["element", "x", "y", "height_Å"], "atoms": [["Ti", 0.0, 0.0, 0.0], ["S", 0.3333, 0.6667, -1.405], ["S", 0.6667, 0.3333, 1.405]], "relaxed_in": "r²SCAN+rVV10"}, "bulk_crystal": {"cell": {"a": 3.411, "c": 5.74}, "sites": [["Ti", "1a", 0, 0, 0], ["S", "2d", "1/3", "2/3", 0.2448]], "relaxed_in": "r²SCAN+rVV10", "starting_structure": "a calculated one from the Materials Project"}}, "ground_state": {"method": "r²SCAN+rVV10", "program": "dft", "energy_above_hull_meV_per_atom": 0, "magnetic_order": "none"}, "notes_on_the_results": {"notes": ["Where the edges lie is less sure than the gap, since other valleys may come close.", "In HSE06, by the DFT code, at the same positions and without spin–orbit coupling, the layer's gap is 0.79 eV, indirect by 0.39 eV. The crystal's gap in HSE06 is 0.62 eV.", "The remaining notes are on the crystal's structure and ground state.", "The crystal's relaxation began in space group P-3m1 with 9 atoms in the primitive cell, and ended within 0.03 Å of a smaller cell in that group.", "In r²SCAN+rVV10, a gap as narrow as this crystal's is often half the real one, or less."]}, "run_times": {"this_property": ["r²SCAN+rVV10 single point, 6 runs (3 atoms): from 5 s to 7 s (both of those: 567 k-points) on 4 vCPUs (AMD EPYC), summing to 36 s.", "r²SCAN+rVV10 relaxation in a fixed cell, 2 runs (3 atoms, 81 k-points, cell with vacuum): 6 s (2 steps) and 8 s (3 steps) on 4 vCPUs (AMD EPYC).", "r²SCAN+rVV10 single point with band energies, 2 runs (3 atoms, 81 k-points, cell with vacuum): 7 s (bands at 22 k-points) and 10 s (bands at 103 k-points) on 4 vCPUs (AMD EPYC).", "HSE06 single point with band energies, 2 runs (3 atoms): 7 s (288 k-points, bands at 3 k-points) and 8 s (144 k-points, bands at 2 k-points) on 16 vCPUs (AMD EPYC).", "HSE06 single point, 2 runs (3 atoms): 12 s (288 k-points) and 27 s (144 k-points) on 16 vCPUs (AMD EPYC).", "Together these used 19 vCPU-minutes."]}}